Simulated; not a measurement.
{"formula": "CuV3(PO4)6", "space_group": "R3", "property": "a calculation that gave no result", "of": {"calculation": "a core-hole calculation", "settings": {"element": "V"}}, "method": {"name": "a core-hole calculation in r²SCAN, for the crystal as relaxed in r²SCAN", "program": "VASP 6.6.1"}, "notes": ["The remaining notes are on the crystal's structure and ground state.", "r²SCAN can choose the wrong magnetic order, or give one to a crystal that really has none."], "caution": "The crystal's structure or ground state is in some doubt; see the notes after the results.", "structure": {"cell": {"a": 8.246, "c": 21.459}, "sites": [["Cu", "3a", 0, 0, 0.0019], ["V", "3a", 0, 0, 0.2203], ["V", "3a", 0, 0, 0.4972], ["V", "3a", 0, 0, 0.7148], ["P", "9b", 0.0046, 0.2812, 0.1063], ["P", "9b", 0.0014, 0.7203, 0.6083], ["O", "9b", -0.0107, 0.8127, 0.5477], ["O", "9b", 0.0686, 0.2131, 0.7608], ["O", "9b", -0.0048, 0.8175, 0.2684], ["O", "9b", 0.0812, 0.2224, 0.0527], ["O", "9b", 0.1428, 0.4922, 0.116], ["O", "9b", 0.1924, 0.7333, 0.3296], ["O", "9b", 0.1556, 0.4758, 0.834], ["O", "9b", 0.1952, 0.7503, 0.6149]], "relaxed_in": "r²SCAN", "starting_structure": "a calculated one from the Materials Project"}, "ground_state": {"method": "r²SCAN", "program": "our DFT code", "energy_above_hull_meV_per_atom": 41, "magnetic_order": "antiferromagnetic"}, "notes_on_the_results": {"notes": ["It was stopped before it finished.", "The remaining notes are on the crystal's structure and ground state.", "Without a U, the gap in r²SCAN of a compound with moments on an open d shell can be several times too narrow."]}, "run_times": {"this_calculation": ["VASP, r²SCAN ground state with its core levels (68 atoms, 49 k-points, spin-polarised): 47 min on 16 vCPUs (AMD EPYC).", "VASP, r²SCAN ΔSCF core-level binding energy from a ground state and a core-hole run, 2 runs (272 atoms, 4 k-points, spin-polarised): 11 to 15 h each on 16 vCPUs (AMD EPYC).", "VASP, r²SCAN ΔSCF core-level binding energy from a ground state and a core-hole run, unfinished (272 atoms, 4 k-points, spin-polarised): 16 h on 16 vCPUs (AMD EPYC).", "Together these used 678 vCPU-hours."]}}